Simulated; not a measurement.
{"formula": "SrNbVO6", "space_group": "P3", "property": "surface energy and band edges", "of": {"face": "(1 1 -2 2)", "terminations": ["O (out of SrO3), with O at 1.51 Å, V at 1.66 Å, SrO3 at 1.84 Å and Nb at 2.05 Å beneath it as cut", "O, with O at 1.66 Å, Nb at 1.76 Å, O at 1.86 Å, SrO2 (out of SrO3) at 1.97 Å and V at 2.15 Å beneath it as cut"]}, "method": {"name": "r²SCAN on a slab", "program": "dft"}, "notes": ["The cut isn't flat, but goes round some atoms.", "The cut breaks 9.0 Sr–O (2.51 to 2.55 Å), 3.0 Nb–O (2.14 Å) and 3.0 V–O (2.07 Å) bonds per nm², for the two new faces together.", "The slab's two sides differ, so its energy and stress are their means, and any pair of numbers is in the order of the terminations.", "The slab is bare and stoichiometric. A learned potential (PET-OMat) chose its cut.", "The remaining notes are on the crystal's structure and ground state.", "In our tests on thirteen oxides of pentavalent V, the gap in r²SCAN was from 13% narrower than the measured one to 30% wider, and more often wider."], "caution": "Some of these results are doubtful; see the notes after them.", "structure": {"cell": {"a": 5.161, "c": 5.337}, "sites": [["Sr", "1a", 0, 0, 0], ["Nb", "1b", "1/3", "2/3", 0.4476], ["V", "1c", "2/3", "1/3", 0.5534], ["O", "3d", 0.3841, 0.0158, 0.2974], ["O", "3d", 0.3946, 0.3824, 0.704]], "relaxed_in": "r²SCAN", "starting_structure": "a calculated one from the Alexandria database", "slab": {"atoms": 81, "thickness_A": 16.7, "surface_cell": {"a": 7.42, "b": 8.94, "gamma": 90.0}}}, "values": {"mean_surface_energy_J_per_m2": null, "ionisation_energy_eV": null, "electron_affinity_eV": null}, "ground_state": {"method": "r²SCAN", "program": "dft", "energy_above_hull_meV_per_atom": 47, "magnetic_order": "none"}, "notes_on_the_results": {"notes": ["As cut, the slab has an electric field inside, from a polar cut or from charge that passes between its sides, and it wasn't relaxed. Another termination of this face needn't have one. Such a field tilts a slab's levels, and makes its energy depend on its thickness. So its figures are unreliable, and none is given as a value."], "on_the_method": {"known_error": "None applies, since it gives no value."}}, "run_times": {"this_property": ["The learned potential PET-OMat, first guess at the structure, which DFT may not use (9 atoms): 7 s on 4 vCPUs (AMD EPYC).", "The learned potential PET-OMat, screening and relaxations of candidate slabs, 5 runs (at most 128 atoms): from 2.0 min (1 face) to 8.5 min (12 faces) on 16 vCPUs, summing to 18 min.", "r²SCAN single point, 11 runs (cell with vacuum): from 15 s (54 atoms, 6 k-points) to 52 s (81 atoms, 9 k-points) on 16 vCPUs, summing to 5.9 min.", "r²SCAN single point, 6 runs: from 11 s (9 atoms, 96 k-points) to 48 s (36 atoms, 6 k-points, cell with vacuum) on 4 vCPUs, summing to 1.9 min.", "r²SCAN relaxation in a fixed cell, 4 runs (cell with vacuum): from 16 s (36 atoms, 6 k-points, 7 steps) to 1.7 min (90 atoms, 8 k-points, 10 steps) on 16 vCPUs (AMD EPYC), summing to 3.4 min.", "r²SCAN single point with band energies, 2 runs (cell with vacuum): 59 s (54 atoms, 12 k-points, bands at 29 k-points) and 84 s (90 atoms, 8 k-points, bands at 22 k-points) on 16 vCPUs (AMD EPYC).", "r²SCAN single point with band energies (9 atoms, 4×4×4 k-mesh, bands at 1 k-point): 6 s on 4 vCPUs (AMD EPYC).", "HSE06 single point with band energies (9 atoms, 4×4×4 k-mesh, bands at 3 k-points): 17 s on 16 vCPUs (AMD EPYC).", "HSE06 single point, 2 runs (6 k-points, cell with vacuum): 92 s (54 atoms) and 97 s (36 atoms) on 16 vCPUs.", "Together these used 8.9 vCPU-hours.", "These runs were for 6 cuts of its faces together."]}}